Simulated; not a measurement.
{"formula": "Ca2ScPaS6", "space_group": "P2_1/c", "property": "orbital make-up of the electronic states", "method": {"name": "r²SCAN, with Löwdin's projections of the states", "program": "our DFT code", "known_error": "In our tests on 61 crystals, our DFT code and VASP agreed within 0.05 eV on a centre and 1 point on a share nine times in ten, but another choice of orbitals often changes a share by 10 to 60% of itself, and typically moves a centre by 0.1 eV, or by 0.3 for an early metal's d and 0.7 for a metal's p."}, "notes": ["Our DFT code projects the states on free atoms' orbitals, made orthogonal by Löwdin's method, and our own script averages over energy, so counts and shares are approximate.", "A shell's centre is the mean energy of the middle 80% of its filled states, over all its element's atoms, and its marks are the means around their 10% and 90% points. Its count includes its share of the bonds, so a formally empty shell has one too.", "In reality the 5f states of Pa are much changed by spin–orbit coupling and by correlation, which are left out, so their figures are only a rough guide.", "The shares of the highest filled and the lowest empty state are means over any states that are degenerate with them. Those within 0.3 eV can differ, since a flatter band nearby can outweigh that state.", "The rest of the states lies in shells that aren't named, such as most elements' outer s, or in no orbital, as between the atoms. Most metals' empty p shells aren't projected on, so their neighbours' counts and shares take in part of that weight.", "The empty d shell of Ca is projected on for the shares, and not for the counts.", "The d shells of Ca, Sc and Pa are wide enough to take in part of the neighbours' states, so their weight in the filled states can be too high.", "The remaining notes are on the crystal's structure and ground state.", "Few compounds of Pa have been made, so a missing competing phase is likelier than usual.", "The gap in r²SCAN is typically 20 to 30% too narrow, by our tests.", "With spin–orbit coupling a gap in r²SCAN is usually too narrow, so it needn't be nearer the real one than the gap without."], "structure": {"cell": {"a": 6.643, "b": 7.172, "c": 11.729, "beta": 123.44}, "sites": [["Ca", "4e", 0.2135, 0.0886, 0.7457], ["Sc", "2a", 0, 0, 0], ["Pa", "2d", 0.5, 0, 0.5], ["S", "4e", 0.1159, 0.193, 0.4344], ["S", "4e", 0.2452, 0.6889, 0.432], ["S", "4e", 0.3754, 0.0434, 0.246]], "relaxed_in": "r²SCAN", "starting_structure": "a calculated one from the Alexandria database"}, "values": {"filled_shells": {"Sc 3d": {"electrons_per_atom": 1.6, "centre_eV": null, "lower_mark_eV": null, "upper_mark_eV": -0.8}, "Pa 6d": {"electrons_per_atom": 2.8, "centre_eV": null, "lower_mark_eV": null, "upper_mark_eV": -1.1}, "Pa 5f": {"electrons_per_atom": 1.7, "centre_eV": -1.0, "lower_mark_eV": -3.2, "upper_mark_eV": -0.3}, "S 3p": {"electrons_per_atom": 4.8, "centre_eV": -1.53, "lower_mark_eV": -3.0, "upper_mark_eV": -0.3}}, "shares_within_0.3_eV_of_the_valence_band_top_percent": {"S 3p": 86, "Pa 5f": 6, "Ca 3d": 3, "Sc 3d": 1, "Pa 6d": 1, "the rest": 2}, "shares_within_0.3_eV_of_the_conduction_band_bottom_percent": {"Pa 5f": 87, "Sc 3d": 7, "S 3p": 2, "Ca 3d": 2, "Pa 6d": 1, "the rest": 2}, "shares_of_the_highest_filled_state_percent": {"S 3p": 93, "Ca 3d": 5, "Pa 6d": 1, "the rest": 1}, "shares_of_the_lowest_empty_state_percent": {"Pa 5f": 88, "Sc 3d": 9, "Ca 3d": 2, "S 3p": 1, "the rest": 1}}, "ground_state": {"method": "r²SCAN", "program": "our DFT code", "energy_above_hull_meV_per_atom": 11, "magnetic_order": "none"}, "notes_on_the_results": {"notes": ["Part of Sc 3d lies far down, among the s bands, which pull its lower mark down to −8.4 eV, and can pull its centre too, which comes out at −2.29 eV, so neither is given as a value.", "Part of Pa 6d lies far down, among the s bands, which pull its lower mark down to −11.5 eV, and can pull its centre too, which comes out at −4.04 eV, so neither is given as a value.", "Energies are from the valence-band top, and states are counted down to −12 eV, or −17 for Sc 3d, Pa 6d and S 3p. A shell may have gaps between its marks, so its centre is a mean and needn't be a level. Weight in a distant band can pull a mark far out, and the centre too."]}, "run_times": {"this_property": ["Our DFT code, r²SCAN single point with density of states, 2 runs (20 atoms, 48 k-points, 432-point k-mesh for the density of states): 52 s to 1.7 min each on 16 vCPUs.", "Of these, the runs added for the analysis of the shells (methods run: r²SCAN) used 14 vCPU-minutes.", "Of these, the runs added for the analysis of the band edges (methods run: r²SCAN) used 28 vCPU-minutes.", "A calculation may also rest on runs that weren't added for it."]}}